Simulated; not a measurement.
{"formula": "FeRhF6", "space_group": "P-31c", "property": "magnetocrystalline anisotropy and orbital moments", "method": {"name": "r²SCAN with spin–orbit coupling, in the projected form, by second variation", "program": "dft", "known_error": "On insulators with first-row d³ or high-spin d⁵ ions in our tests, it missed the measured anisotropy by up to 0.35 meV per magnetic atom. On eight of those in the DFT code, second variation missed by up to 0.13 meV, which was half of that crystal's measured value, and gave the wrong sign for one with a tiny anisotropy. r²SCAN has no unique form for spins that can tilt. On 60 random magnets with small cells, in the DFT code but with older PAW data and coarser k-meshes, the spin–orbit part in its multicollinear form, which we trust less, differed from the projected form's by a median of 21%, and had the other sign for 6. In the projected form, second variation came within 10% of self-consistent runs for 56 of the 58 of those that had both."}, "notes": ["The anisotropy field is 2K/M, the magnetic hardness is √(K/μ₀M²), and the bound on the energy product is for a coercivity as large as that field.", "The anisotropy is for 0 K, and includes the dipolar energy. We haven't tested the orbital moments against measurements.", "The remaining notes are on the crystal's structure and ground state.", "In our tests on five chlorides and bromides, the gap in r²SCAN with a U was up to 1.5 eV too narrow. We have tested no fluoride, whose gap may be several eV too narrow.", "r²SCAN+U can choose the wrong magnetic order, or give one to a crystal that really has none."], "values": {"anisotropy_constant_MJ_per_m3": 0.12, "anisotropy_energy_meV_per_magnetic_atom": 0.073, "easy_axis": "c", "direction_is_clear_of_the_known_error": false, "anisotropy_field_T": 0.51, "magnetic_hardness_parameter": 0.64, "bound_on_the_energy_product_kJ_per_m3": 75, "spin_magnetisation_T": 0.61, "orbital_moments_μB": {"spins along c": {"Fe": 0.021, "Rh": 0.012}, "spins along [1 −1 0]": {"Fe": 0.022, "Rh": 0.018}}}, "structure": {"cell": {"a": 4.902, "c": 9.137}, "sites": [["Fe", "2c", "1/3", "2/3", 0.25], ["Rh", "2b", 0, 0, 0], ["F", "12i", 0.0196, 0.3378, 0.1257]], "relaxed_in": "r²SCAN+U (U = 2.5 eV on Fe)", "starting_structure": "a calculated one from the Alexandria database"}, "ground_state": {"method": "r²SCAN+U", "program": "dft", "energy_above_hull_meV_per_atom": 27, "magnetic_order": "ferromagnetic"}, "notes_on_the_results": {"notes": ["Spin–orbit coupling is added to the collinear state by second variation. In r²SCAN the spin moments within atomic spheres are Fe 3.98, Rh 0.11, F 0.09 μB. This calculation leaves out the U, so its moments and gap differ from the ground state's. Without spin–orbit coupling, and on a rough k-mesh, the gap is about 1.3 eV.", "The easy axis comes out as c. Spins at right angles to it, along [1 −1 0], cost 0.073 meV per magnetic atom more, so K = 0.124 MJ/m³, to within about 0.001 from the k-points and their smearing. In our tests on insulators semilocal functionals have missed by as much as this K, so which direction is easiest is in some doubt.", "In meV per magnetic atom, the energy along [1 −1 0] less that along c is made of +0.079 from spin–orbit coupling in second variation and −0.005 from the dipolar fields between the atoms (without a sample's shape). Half the change in each element's spin–orbit energy is Fe −0.003, Rh +0.088, F −0.022. That splits what two elements cause together equally between them, and would add up to the first part if second order were exact.", "Orbital moments are means over a site's atoms, projected on orthogonalised (Löwdin) atomic orbitals, in second variation, and positive where parallel to the atom's spin.", "The dipolar part is summed over the spin density of the run without spin–orbit coupling. It leaves out each atom's field on itself, taking an atom to be all the points that lie nearest to it. With touching spheres as the atoms, it would be −0.008 meV per magnetic atom, in place of −0.005.", "In its projected form, r²SCAN sees the spin density only along the direction that is being tested, so a tilt of the spins away from that direction has no exchange field.", "The finest k-mesh has 600 points, with a smearing of 0.05 eV. The directions are compared by their free energies at that smearing. The PAW data and the cutoff, of 627 eV, are the defaults of the DFT code.", "The remaining notes are on the crystal's structure and ground state.", "Another structure of this formula, one built by analogy with a form of NiRhF₆, in space group R-3, lies 5 meV per atom below the crystal."]}, "run_times": {"this_property": ["r²SCAN single point (16 atoms, 75 k-points, spin-polarised): 11 s on 4 vCPUs (Intel Xeon).", "NumPy and SciPy, dipolar sum over the spin density: 8 s on 4 vCPUs (Intel Xeon).", "r²SCAN single point with force-theorem magnetic anisotropy, continued from the converged state (16 atoms, 75 k-points, 600-point k-mesh for the non-self-consistent bands, spin-polarised): 81 s on 4 vCPUs (Intel Xeon).", "Together these used 6.7 vCPU-minutes."]}}